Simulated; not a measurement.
{"formula": "In4Ga3Sn", "space_group": "Pc", "property": "electric field gradients and quadrupole couplings", "method": {"name": "r²SCAN", "program": "dft", "known_error": "In our tests on 74 crystals, 83 quadrupole couplings of various elements lay typically 10% from the measured ones, and within 25% four times in five, though small ones can be far off."}, "notes": ["The gradients are for atoms at rest. Vzz is the tensor's principal value of largest size. A coupling is the size of eQVzz/h, for the isotope's tabulated quadrupole moment Q (Stone, IAEA, INDC(NDS)-0833, 2021). A site's number counts its element's sites in the structure's order.", "Spin–orbit coupling is left out, which can move the gradients at and beside In and Sn. In our tests it moved some heavy elements' by next to nothing, and Bi's in Bi₂Se₃ by over half.", "The remaining notes are on the crystal's structure and ground state.", "r²SCAN puts grey tin, the reference for Sn, about 0.1 eV per atom too far below white tin, the metal (against the real difference in Mehl et al., arXiv:2010.07168). So a metal's formation energy can be about 0.1 eV too high for each Sn atom, as our fit to measured intermetallics also finds, with a wide scatter. That changes its energy above the hull only where elemental Sn is a competing phase."], "caution": "Some of these results are doubtful; see the notes after them.", "values": {"sites": {"In1": {"Vzz_1e21_V_per_m2": 3.56, "asymmetry": 0.98, "isotope": "115In", "quadrupole_coupling_size_MHz": 66.4, "highest_NQR_line_MHz": 10.1}, "In2": {"Vzz_1e21_V_per_m2": 4.95, "asymmetry": 0.72, "isotope": "115In", "quadrupole_coupling_size_MHz": 92.4, "highest_NQR_line_MHz": 14.7}, "In3": {"Vzz_1e21_V_per_m2": 5.78, "asymmetry": 0.7, "isotope": "115In", "quadrupole_coupling_size_MHz": 108, "highest_NQR_line_MHz": 17.3}, "In4": {"Vzz_1e21_V_per_m2": -4.11, "asymmetry": 0.25, "isotope": "115In", "quadrupole_coupling_size_MHz": 76.7, "highest_NQR_line_MHz": 12.7}, "Ga1": {"Vzz_1e21_V_per_m2": -3.73, "asymmetry": 0.34, "Vzz_axis": "at 15° to its shortest bond (to Ga)", "isotope": "69Ga", "quadrupole_coupling_size_MHz": 15.4, "highest_NQR_line_MHz": 7.85}, "Ga2": {"Vzz_1e21_V_per_m2": 3.41, "asymmetry": 0.45, "Vzz_axis": "at 88° to its shortest bond (to Ga)", "isotope": "69Ga", "quadrupole_coupling_size_MHz": 14.1, "highest_NQR_line_MHz": 7.28}, "Ga3": {"Vzz_1e21_V_per_m2": 4.1, "asymmetry": 0.38, "Vzz_axis": "at 74° to its shortest bond (to Ga)", "isotope": "69Ga", "quadrupole_coupling_size_MHz": 17.0, "highest_NQR_line_MHz": 8.68}, "Sn": {"Vzz_1e21_V_per_m2": -2.45, "asymmetry": 0.9}}}, "structure": {"cell": {"a": 6.521, "b": 6.444, "c": 10.913, "beta": 123.54}, "sites": [["In", "2a", 0, -0.0034, 0], ["In", "2a", -0.018, 0.3459, 0.2055], ["In", "2a", 0.2973, 0.2226, 0.839], ["In", "2a", 0.3057, 0.6031, 0.05], ["Ga", "2a", 0.4953, 0.1889, 0.3954], ["Ga", "2a", 0.508, 0.1893, 0.1593], ["Ga", "2a", 0.786, 0.1258, 0.6832], ["Sn", "2a", 0.7468, 0.45, 0.8724]], "relaxed_in": "r²SCAN", "starting_structure": "a calculated one from the Alexandria database"}, "ground_state": {"method": "r²SCAN", "program": "dft", "energy_above_hull_meV_per_atom": 63, "magnetic_order": "none"}, "notes_on_the_results": {"notes": ["By Löwdin's projections, Ga1's p orbital along the axis of Vzz holds 0.71 electrons, and the two across it 0.66 each on average; Ga2's p orbital along the axis of Vzz holds 0.63 electrons, and the two across it 0.67 each on average; Ga3's p orbital along the axis of Vzz holds 0.60 electrons, and the two across it 0.68 each on average. These counts move charge from anions to cations, so they compare only between sites with like neighbours, and to about 0.03 electron. In our tests an imbalance of under 0.2 electron followed the gradient poorly.", "At In1, In2, In3, In4 and Sn, a coarser mesh of k-points may change the gradient by up to a quarter, or by 0.04 × 10²¹ V/m² where it is small.", "Where the asymmetry is near 1, Vzz's sign and axis say little.", "The remaining notes are on the crystal's structure and ground state.", "The crystal's relaxation moved far from the starting structure."]}, "run_times": {"this_property": ["r²SCAN single point with electric field gradients, 2 runs (16 atoms): 33 s (240 k-points) and 64 s (490 k-points) on 16 vCPUs (AMD EPYC).", "r²SCAN single point (16 atoms, 240 k-points): 44 s on 16 vCPUs (AMD EPYC).", "Together these used 38 vCPU-minutes."]}}